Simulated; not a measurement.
{"formula": "Ba2La2Cu2Fe2O11", "space_group": "P4mm", "property": "magnetocrystalline anisotropy and orbital moments", "method": {"name": "r²SCAN with spin–orbit coupling, by second variation with a local stand-in for r²SCAN's exchange–correlation kernel in the spins' response", "program": "dft", "known_error": "On 20 ferromagnetic metals in our tests, given their measured structures and orders, it had the measured easy direction for 15 and the anisotropy constant within a factor of two for 10, but another order can reverse its sign."}, "notes": ["The finest k-mesh has 1,960 points, with 138 empty bands and a smearing of 0.1 eV.", "The remaining notes are on the crystal's structure and ground state.", "r²SCAN+U can choose the wrong magnetic order, or give one to a crystal that really has none."], "caution": "The crystal's structure or ground state is in some doubt; see the notes after the results.", "structure": {"cell": {"a": 5.572, "c": 7.833}, "sites": [["Ba", "2c", 0.5, 0, 0], ["La", "2c", 0.5, 0, 0.4923], ["Cu", "1a", 0, 0, 0.754], ["Cu", "1b", 0.5, 0.5, 0.2571], ["Fe", "1a", 0, 0, 0.2489], ["Fe", "1b", 0.5, 0.5, 0.7278], ["O", "1a", 0, 0, 0.0028], ["O", "1a", 0, 0, 0.5066], ["O", "1b", 0.5, 0.5, 0.5015], ["O", "4d", 0.2529, 0.2529, 0.266], ["O", "4d", 0.266, 0.266, 0.7467]], "relaxed_in": "r²SCAN+U (U = 3 eV on Cu and 2.5 eV on Fe)", "starting_structure": "a calculated one from the Alexandria database"}, "values": {"anisotropy_constant_MJ_per_m3": null}, "ground_state": {"method": "r²SCAN+U", "program": "dft", "energy_above_hull_meV_per_atom": 77, "magnetic_order": "ferrimagnetic"}, "notes_on_the_results": {"notes": ["None of the figures below is given as a value, since it is an oxide or a halide that comes out as a metal, which is often false and then spoils the anisotropy.", "Spin–orbit coupling is added to the collinear state by second variation. In r²SCAN the spin moments within atomic spheres are Cu1 −0.68, Cu2 −0.59, Fe1 3.53, Fe2 2.77, O1 0.06 μB. This calculation leaves out the U, so its moments and gap differ from the ground state's. The net spin moment gives μ₀M = 0.29 T. The magnetic atoms are taken to be those of Cu1, Cu2, Fe1 and Fe2.", "The easy axis comes out as c. Spins at right angles to it, along a, cost 0.0234 meV per magnetic atom more, so K = 0.062 MJ/m³, to within about 0.010 from the k-points and their smearing.", "Orbital moments within atomic spheres, in second variation, with the spins along c and then along a, and positive where parallel to the atom's spin: Cu1 0.044 and 0.058; Cu2 0.056 and 0.035; Fe1 0.011 and 0.011; Fe2 0.003 and 0.010; O1 −0.001 and 0.004; O3 −0.001 and 0.003; O5 0.003 and 0.001 μB.", "In the calculated order, spins are opposed in all of the Cu2–Fe2 pairs at 3.69 Å and in all of the Cu1–Fe1 pairs at 3.88 Å. An element's sites are numbered as they come in the structure. The real crystal's pattern can be another.", "The remaining notes are on the crystal's structure and ground state.", "The Cu and Fe ions lie on a symmetry axis and, by a rough count from the net moment, may have their d level partly filled, and no run started from a Jahn–Teller distortion that alternates from ion to ion. So r²SCAN+U could have missed a gap that needs such a distortion, or an order of the orbitals or charges.", "The crystal comes out as a metal with its U, which suits insulators: a U favours moments, and an order of charges or orbitals that would open a gap can be missed."]}, "run_times": {"this_property": ["r²SCAN single point with force-theorem magnetic anisotropy, 2 runs (19 atoms, 245 k-points, spin-polarised): 1.7 min and 5.5 min (1,960-point k-mesh for the non-self-consistent bands) on 16 vCPUs (AMD EPYC).", "pymatgen, Ewald sums of magnetic dipoles: 1 s on 4 vCPUs (AMD EPYC).", "Together these used 1.9 vCPU-hours."]}}